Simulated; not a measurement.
{"formula": "SmNiSi2", "space_group": "Cmcm", "property": "electron–phonon coupling and superconductivity", "method": {"name": "Harmonic phonons and their coupling to the electrons by linear response in r²SCAN, without spin–orbit coupling, and then the isotropic Eliashberg equations, with an assumed μ* of 0.13, the conventional value (arXiv:cond-mat/9604124), which we take at the phonons' root mean square energy", "program": "our DFT code", "known_error": "In our tests on 39 superconductors it gave 0.3 to 5.5 times the measured transition temperature, and typically 1.3 times, on 20 its λ was typically 1.5 times the value inferred from experiment, and a few metals that hardly superconduct, or don't, got transitions of up to 12 K, but no crystal in those tests has 4f moments."}, "notes": ["The mesh of phonons stands for a supercell 12 Å wide. The electrons' smearing of 0.4 eV, with which the phonons were calculated, can hide a weak charge-density wave. For the sums over the Fermi surface, the phonons and their coupling were interpolated onto a much denser mesh.", "The 4f moments of Sm, which would break the pairs and could remove any transition, are left out.", "In our test, V and two compounds of Ni got three to five times their measured transitions, and other crystals that are rich in V, Cr or Ni may too.", "A transition temperature of zero means that none was found down to 0.1 K.", "Our own script gets the gap at 0 K, which is Δ and not 2Δ, from the isotropic transition by Mitrović's fit, the coherence length from that gap, and the penetration depth from λ and the plasma energy, as means over directions for a crystal without defects.", "The remaining notes are on the crystal's structure and ground state.", "Sm is calculated as trivalent, with its 4f electrons held in the core, so their moment and levels are left out. Its PAW file is pslibrary's, regenerated with an added f projector that was set by agreement with VASP."], "caution": "Some of these results are doubtful; see the notes after them.", "structure": {"cell": {"a": 4.077, "b": 16.348, "c": 4.01}, "sites": [["Sm", "4c", 0, 0.1068, 0.25], ["Ni", "4c", 0, 0.3197, 0.25], ["Si", "4c", 0, 0.4592, 0.25], ["Si", "4c", 0, 0.7501, 0.25]], "relaxed_in": "r²SCAN", "starting_structure": "a calculated one from the Materials Project"}, "values": {"electron_phonon_coupling_lambda": 0.39, "lambda_by_the_element_that_moves": {"Sm": 0.12, "Ni": 0.09, "Si": 0.18}, "three_lowest_branches_share_of_lambda_percent": 18, "most_strongly_coupled_share_of_the_zone_that_gives_half_of_lambda_percent": 40, "superconducting_temperature_without_4f_moments_K": 0.29, "superconducting_temperature_at_other_mu_star_without_4f_moments_K": {"0.10": 0.74, "0.16": 0}, "superconducting_temperature_anisotropic_without_4f_moments_K": 0.33, "superconducting_temperature_by_mcmillans_formula_without_4f_moments_K": 0.34, "superconducting_temperature_by_allen_and_dynes_formula_without_4f_moments_K": 0.35, "superconducting_gap_without_4f_moments_meV": 0.044, "london_penetration_depth_without_4f_moments_nm": 49, "coherence_length_without_4f_moments_nm": 2100, "sommerfeld_coefficient_with_phonon_enhancement_mJ_per_K2_per_mol_of_formula_units": 5.0, "states_of_both_spins_at_fermi_level_per_eV_per_atom": 0.38, "plasma_energy_eV": 4.7, "root_mean_square_fermi_speed_1e6_m_per_s": 0.61, "coupling_weighted_logarithmic_mean_phonon_energy_meV": 21, "coupling_weighted_root_mean_square_phonon_energy_meV": 26, "lambda_times_mean_square_phonon_energy_meV2": 270, "phonon_energy_below_which_half_of_lambda_lies_meV": 20, "highest_phonon_energy_meV": 50}, "ground_state": {"method": "r²SCAN", "program": "our DFT code", "energy_above_hull_meV_per_atom": 0, "magnetic_order_without_4f_moments": "none"}, "notes_on_the_results": {"notes": ["The anisotropic transition temperature is from equations that let the gap vary over the Fermi surface, and follow the density of states away from the Fermi level. At a quarter of that temperature, the middle 90% of the states at the Fermi level have gaps of 0.039 to 0.061 meV, a spread of 45% of their mean. With a transition under 1 K, that spread is unsure, and isn't among the values.", "With an eighth of the points on the mesh for the Fermi surface, λ comes out 1% lower, and the transition within 0.1 K. The full mesh's density of states is within 3% of the converged one. The phonons' own mesh wasn't refined. The phonons were calculated directly at none of the wavevectors that would double the primitive cell, so an instability there could be missed."]}, "run_times": {"this_property": ["Our DFT code, r²SCAN single point, 2 runs (8 atoms): 9 s (64 k-points) and 29 s (630 k-points) on 4 vCPUs (Intel Xeon).", "Our DFT code, r²SCAN relaxation (8 atoms, 270 k-points, 3 steps): 6 s on 16 vCPUs (AMD EPYC).", "Our DFT code, r²SCAN DFPT electron–phonon coupling with its ground state, Boltzmann resistivity and Eliashberg equations (8 atoms, 405 k-points, 15-point q-mesh, 7,680-point fine k- and q-mesh): 31 min on 60 vCPUs (Intel Xeon).", "Together these used 31 vCPU-hours."]}}